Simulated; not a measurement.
{"formula": "CdInO(AsO4)", "space_group": "C2/c", "property": "Bader charges", "method": {"name": "r²SCAN, with Bader's analysis of the density", "program": "our DFT code", "known_error": "In our tests on over 100 crystals, our DFT code's and VASP's mean charges of an element differed by 0.01 e in the median, and by about 0.3 e at most, in perchlorates, where our DFT code's match a calculation with all the electrons."}, "notes": ["A Bader charge is not an oxidation state: in a salt it's usually smaller, and in an alloy it also counts how the atoms share the space.", "Our own script averages the atoms' charges, and gives any maximum of the density on a bond between two like atoms of a non-metal or metalloid to those atoms.", "The remaining notes are on the crystal's structure and ground state.", "The gap of an oxide of Zn, Cd, In or tetravalent Sn in r²SCAN is often half the real one."], "structure": {"cell": {"a": 7.068, "b": 8.965, "c": 7.358, "beta": 113.15}, "sites": [["Cd", "4e", 0, 0.3279, 0.25], ["In", "4a", 0, 0, 0], ["As", "4e", 0, 0.6674, 0.25], ["O", "4e", 0, 0.0943, 0.25], ["O", "8f", 0.1099, 0.2248, 0.6298], ["O", "8f", 0.1657, 0.4535, 0.914]], "relaxed_in": "r²SCAN", "starting_structure": "a calculated one from the Alexandria database"}, "values": {"mean_charges_e": {"Cd": 1.38, "In": 2.03, "As": 2.8, "O": -1.24}, "mean_basin_volumes_Å3": {"Cd": 15.7, "In": 11.6, "As": 7.8, "O": 14.4}}, "ground_state": {"method": "r²SCAN", "program": "our DFT code", "energy_above_hull_meV_per_atom": 18, "magnetic_order": "none"}, "run_times": {"this_property": ["Our DFT code, r²SCAN single point with Bader charges (16 atoms, 175 k-points): 10 s on 16 vCPUs (Intel Xeon)."]}}